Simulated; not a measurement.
{"formula": "CrMn2GeN", "space_group": "P-4m2", "property": "magnetic ground state among collinear orders", "method": {"name": "r²SCAN", "program": "dft", "known_error": "On metals of V to Ni other than oxides and halides in our tests, it told rightly whether a magnet has a net moment or is an antiferromagnet in 82 of 96, made strong magnets' net moments 14% too large on average, and gave moments to 13 of 22 that have no magnetic order. Its competing phases and elements may have used any of our builds. Put on one zero, their energies agreed within 0.13 meV per atom in nine of ten, but about one magnetic run in fifty ended in another state."}, "notes": ["The moments are spins alone, and a site's is that within a sphere whose radius is about 0.4 of its atom's shortest bond.", "Plain r²SCAN's moments in the antiferromagnetic metals that we tested were about right where the measured ones are large, but 1 to 2 μB too high where those are about 2 μB or less. Plain r²SCAN also gives moments, small or large, to many metals that have no magnetic order.", "r²SCAN's large moments on Mn made several metals' volumes over 5% too large in our tests."], "caution": "Some of these results are doubtful; see the notes after them.", "values": {"magnetic_order": "antiferromagnetic", "kind_of_order_is_decided_in_this_method": true, "net_moment_μB_per_formula_unit": 0.0, "site_moments_μB": {"Cr": [2.51, -2.51], "Mn": [3.24, -3.24]}, "list_of_orders": [{"order": "the ground state's order (spins opposed in all of the Mn–Mn pairs at 2.82 Å, half of the Cr–Mn pairs at 2.83 Å, none of the Cr–Cr pairs at 3.99 Å, none of the bridged Mn–Mn pairs at 3.99 Å and all of the Cr–Cr pairs at 4.02 Å)", "energy_meV_per_magnetic_atom": -39}, {"order": "Cr opposed to Mn (spins opposed in none of the Mn–Mn pairs at 2.82 Å, all of the Cr–Mn pairs at 2.83 Å, none of the Cr–Cr pairs at 3.99 Å, none of the bridged Mn–Mn pairs at 3.99 Å and none of the Cr–Cr pairs at 4.02 Å)", "energy_meV_per_magnetic_atom": 0}, {"order": "spins opposed in all of the Mn–Mn pairs at 2.82 Å, half of the Cr–Mn pairs at 2.83 Å, none of the Cr–Cr pairs at 3.99 Å, none of the bridged Mn–Mn pairs at 3.99 Å and none of the Cr–Cr pairs at 4.02 Å", "energy_meV_per_magnetic_atom": 16.5}, {"order": "spins opposed in half of the Mn–Mn pairs at 2.82 Å, half of the Cr–Mn pairs at 2.83 Å, all of the Cr–Cr pairs at 3.99 Å, all of the bridged Mn–Mn pairs at 3.99 Å and all of the Cr–Cr pairs at 4.02 Å", "energy_meV_per_magnetic_atom": 37}]}, "structure": {"cell": {"a": 3.98, "c": 4.035}, "sites": [["Cr", "1a", 0, 0, 0], ["Mn", "2g", 0, 0.5, 0.4659], ["Ge", "1b", 0.5, 0.5, 0], ["N", "1d", 0, 0, 0.5]], "relaxed_in": "r²SCAN", "starting_structure": "a calculated one from the Alexandria database"}, "ground_state": {"method": "r²SCAN", "program": "dft", "energy_above_hull_meV_per_atom": 80}, "notes_on_the_results": {"notes": ["By their coarse meshes of k-points, the list's energies can be several meV off.", "The crystal's relaxation began in space group P4/mmm with 5 atoms in the primitive cell, and didn't keep that symmetry.", "Spins are opposed in all of the Cr–Mn pairs at 2.74 Å and in all of the Mn–Mn pairs at 2.83 Å. The pairs that N bridges at over 140° are Mn–N–Mn at 3.98 Å (172°), all parallel; and Cr–N–Cr at 4.03 Å (180°), all opposed.", "This is the lowest state found from nine collinear starts. The list's distances and energies, per Cr or Mn atom, are from rougher runs with fewer k-points, on the structure relaxed from parallel spins. With the two compared states relaxed and with the full k-points, this state lies 59 meV per Cr or Mn atom below the state that parallel spins led to. Some spins of a parallel start turned over by themselves, so there is no relaxed parallel state to compare with. The list leaves out further states, from +55 up."]}}